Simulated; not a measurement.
{"formula": "Tl2TeSe2", "space_group": "C2/c", "property": "electric field gradients and quadrupole couplings", "method": {"name": "r²SCAN+rVV10", "program": "dft", "known_error": "In our tests on 74 crystals, 83 quadrupole couplings of various elements lay typically 10% from the measured ones, and within 25% four times in five, though small ones can be far off."}, "notes": ["The gradients are for atoms at rest. Vzz is the tensor's principal value of largest size.", "Spin–orbit coupling is left out, which can move the gradients at and beside Tl and Te. In our tests it moved some heavy elements' by next to nothing, and Bi's in Bi₂Se₃ by over half.", "We haven't compared a gradient at Tl with measurement, so the known error doesn't cover it.", "The remaining notes are on the crystal's structure and ground state.", "Without spin–orbit coupling, a narrow gap in r²SCAN+rVV10 of a compound of Sb, Te, Hg or Tl can be too wide as well as too narrow.", "With spin–orbit coupling a gap in r²SCAN+rVV10 is usually too narrow, so it needn't be nearer the real one than the gap without."], "values": {"sites": {"Tl": {"Vzz_1e21_V_per_m2": -10.2, "asymmetry": 0.61}, "Te": {"Vzz_1e21_V_per_m2": 89.6, "asymmetry": 0.03}, "Se": {"Vzz_1e21_V_per_m2": 44.6, "asymmetry": 0.63, "Vzz_axis": "towards a neighbouring Se"}}}, "structure": {"cell": {"a": 13.113, "b": 6.343, "c": 7.63, "beta": 109.48}, "sites": [["Tl", "8f", 0.1177, 0.1675, 0.455], ["Te", "4e", 0, 0.6559, 0.25], ["Se", "8f", 0.1888, 0.3323, 0.0667]], "relaxed_in": "r²SCAN+rVV10", "starting_structure": "a calculated one, made by putting other elements into a structure from the Materials Project or the Crystallography Open Database and relaxing it with the learned potential PET-OMat"}, "ground_state": {"method": "r²SCAN+rVV10", "program": "dft", "energy_above_hull_meV_per_atom": 52, "magnetic_order": "none"}, "notes_on_the_results": {"notes": ["By Löwdin's projections, Se's p orbital along the axis of Vzz holds 1.06 electrons, and the two across it 1.58 each on average. These counts move charge from anions to cations, so they compare only between sites with like neighbours, and to about 0.03 electron. In our tests such counts followed large changes of a gradient, but not always those of about 10%.", "The remaining notes are on the crystal's structure and ground state.", "Another structure of this formula, one from Alexandria in space group C2/m, lies 10 meV per atom below the crystal."]}, "run_times": {"this_property": ["r²SCAN+rVV10 single point with electric field gradients (10 atoms, 135 k-points): 13 s on 16 vCPUs (Intel Xeon).", "r²SCAN+rVV10 single point (10 atoms, 135 k-points): 7 s on 16 vCPUs (AMD EPYC).", "Together these used 5.3 vCPU-minutes."]}}